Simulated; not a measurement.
{"formula": "YMn2PN", "space_group": "Cmcm", "property": "Bader charges", "method": {"name": "r²SCAN, with Bader's analysis of the density", "program": "our DFT code", "known_error": "In our tests on over 100 crystals, our DFT code's and VASP's mean charges of an element differed by 0.01 e in the median, and by about 0.3 e at most, in perchlorates, where our DFT code's match a calculation with all the electrons."}, "notes": ["A Bader charge is not an oxidation state: in a salt it's usually smaller, and in an alloy it also counts how the atoms share the space.", "Our own script averages the atoms' charges, and gives any maximum of the density on a bond between two like atoms of a non-metal or metalloid to those atoms.", "Electrons between the atoms, as in an electride, count as an atom's unless the density has a maximum there.", "The remaining notes are on the crystal's structure and ground state.", "r²SCAN can give a metal moments that are too large, or that the real one lacks, and can choose the wrong order."], "values": {"mean_charges_e": {"Y": 1.88, "Mn": 0.7, "P": -1.51, "N": -1.77}, "mean_basin_volumes_Å3": {"Y": 13.8, "Mn": 11.4, "P": 19.6, "N": 13.5}}, "structure": {"cell": {"a": 3.556, "b": 11.202, "c": 6.991}, "sites": [["Y", "4c", 0, 0.4617, 0.25], ["Mn", "8f", 0, 0.1651, 0.0558], ["P", "4c", 0, 0.739, 0.25], ["N", "4a", 0, 0, 0]], "relaxed_in": "r²SCAN", "starting_structure": "a calculated one, made by putting other elements into a structure from the Materials Project or the Crystallography Open Database and relaxing it with the learned potential PET-OMat"}, "ground_state": {"method": "r²SCAN", "program": "our DFT code", "energy_above_hull_meV_per_atom": 0, "magnetic_order": "antiferromagnetic"}, "run_times": {"this_property": ["Our DFT code, r²SCAN single point with Bader charges (20 atoms, 300 k-points, spin-polarised): 72 s on 16 vCPUs (AMD EPYC)."]}}